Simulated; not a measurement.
{"formula": "Ca7Ag2Au2", "space_group": "Imm2", "property": "plasma frequency and Fermi velocity", "method": {"name": "r²SCAN", "program": "The DFT code and BoltzTraP2 26.3.1", "known_error": "In our tests on 28 metals, its plasma frequencies missed the measured ones by 13% in the median and were mostly too high, most of all in the magnets Fe and FeSn, at 1.7 and 2.6 times the measured."}, "notes": ["BoltzTraP2 interpolated the bands from 305 irreducible k-points. The sums over the Fermi surface are at 300 K, without spin–orbit coupling. The plasma frequency is Drude's, unscreened. All electrons are taken to have one mean free path λ, which isn't calculated. Correlations that make electrons heavier are left out."], "values": {"plasma_frequency_eV": 3.21, "rms_fermi_velocity_1e5_m_per_s": 4.11, "resistivity_times_mean_free_path_1e-16_ohm_m2": 21.5, "lowest_plasma_frequency_eV": 2.98, "highest_plasma_frequency_eV": 3.41, "resistivity_times_mean_free_path_along_best_axis_1e-16_ohm_m2": 19.8, "resistivity_times_mean_free_path_along_worst_axis_1e-16_ohm_m2": 23.1}, "structure": {"cell": {"a": 4.25, "b": 15.786, "c": 9.694}, "sites": [["Ca", "2a", 0, 0, 0], ["Ca", "4d", 0, 0.1094, 0.4029], ["Ca", "4d", 0, 0.3176, 0.6177], ["Ca", "4d", 0, 0.3696, 0.2311], ["Ag", "4d", 0, 0.2372, 0.913], ["Au", "2a", 0, 0, 0.6694], ["Au", "2b", 0, 0.5, 0.7313]], "relaxed_in": "r²SCAN", "starting_structure": "a calculated one from the Alexandria database"}, "ground_state": {"method": "r²SCAN", "program": "dft", "energy_above_hull_meV_per_atom": 28, "magnetic_order": "none"}, "notes_on_the_results": {"notes": ["The plasma frequency is 3.41 eV along c, 3.23 along a and 2.98 along b, with a root mean square of 3.21. On their own k-mesh, these sums have 0.69 states per eV and atom at the Fermi level.", "The resistivity times λ is 19.8 × 10⁻¹⁶ Ω m² along c, 22.0 along a and 23.1 along b, with a harmonic mean of 21.5."]}, "run_times": {"this_property": ["r²SCAN single point with band energies, 5 runs (11 atoms, 135 k-points): from 18 s (bands at 48 k-points) to 60 s (bands at 320 k-points) on 16 vCPUs (AMD EPYC), summing to 3.4 min.", "BoltzTraP2, band interpolation and Boltzmann transport, 3 runs (11 atoms): from 4 s (7 bands, 48 irreducible k-points) to 4 s (8 bands, 305 irreducible k-points) on 4 vCPUs (AMD EPYC), summing to 12 s.", "Together these used 54 vCPU-minutes."]}}